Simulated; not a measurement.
{"formula": "TmPt2", "space_group": "Fd-3m", "property": "relaxed structure and ground state", "method": {"name": "PBE", "program": "VASP 6.6.1", "in_general": "The crystal is relaxed with density functional theory in VASP, a plane-wave PAW code, using PBE, a GGA functional, with spin. DFT starts from a learned potential's guess (PET-MAD or PET-OMat) where that lies near the starting structure, and from the starting structure too where the guess goes far. A few collinear magnetic orders are tried wherever a moment survives, and the relaxation keeps the starting symmetry unless such an order lowers it. All this is at 0 K, for perfectly ordered crystals, without zero-point energy, spin–orbit coupling, a Hubbard U or long-range dispersion forces. VASP gives the energies, forces and stresses, and our own optimiser moves the atoms and the cell, with the stress corrected for the finite cutoff.", "caveats": ["Holding 4f in the core can leave false steps in formation energy against La and Lu, which keep it in the valence. We haven't measured them in PBE. A frozen 4f shell overstates the lanthanides' contraction. In our r²SCAN tests against measured cells, insulators' volumes were typically 2% too large with Pr or Nd and 1 to 2% too small with Dy to Tm, against 0.5% too large with Y, La or Lu.", "Our PAW files hold the 4f electrons of Tm in the core, as those of a trivalent ion, so its 4f moments and levels are left out unless a method treats that shell by name."]}, "notes": ["Tm is calculated as trivalent, with its 4f electrons held in the core, so their moment and levels are left out.", "Holding 4f in the core can leave false steps in formation energy against La and Lu, which keep it in the valence. We haven't measured them in PBE. A frozen 4f shell overstates the lanthanides' contraction. In our r²SCAN tests against measured cells, insulators' volumes were typically 2% too large with Pr or Nd and 1 to 2% too small with Dy to Tm, against 0.5% too large with Y, La or Lu."], "structure": {"origin_choice": 2, "cell": {"a": 7.645}, "sites": [["Tm", "8a", 0.125, 0.125, 0.125], ["Pt", "16d", 0.5, 0.5, 0.5]], "relaxed_in": "PBE", "starting_structure": "a measured one from the Crystallography Open Database", "before_relaxation": {"space_group": "Fd-3m", "origin_choice": 2, "cell": {"a": 7.556}, "sites": [["Tm", "8a", 0.125, 0.125, 0.125], ["Pt", "16d", 0.5, 0.5, 0.5]]}}, "values": {"volume_Å3_per_atom": 18.62, "density_g_per_cm3": 16.62, "formation_energy_eV_per_atom": -1.105, "band_gap_eV": 0.0, "magnetic_order_without_4f_moments": "none"}, "measured": ["Measured at an unlisted temperature: a = 7.556 Å (Moriarty et al., Acta Crystallographica 21, 840, 1966; COD 2310232). The relaxed volume is 3.6% larger."], "notes_on_the_results": {"notes": ["Relaxed TmPt₂: space group Fd-3m, 6 atoms in the primitive cell, 18.62 Å³ per atom, 16.62 g/cm³", "Neighbours: Tm has 12 Pt at 3.17 Å and 4 Tm at 3.31 Å. Pt has 6 Pt at 2.70 Å and 6 Tm at 3.17 Å [icosahedron].", "Formation energy: −1.105 eV per atom, from hcp Tm (space group P6_3/mmc) and fcc Pt (space group Fm-3m).", "Magnetism: no moments. No lower state came from starting with parallel spins. Tm's 4f moment is left out, since its 4f electrons are held in the core.", "Band gap (PBE): none, so it is a metal. The density of states at the Fermi level, averaged over about 0.1 eV, is 0.63 per eV per atom."]}, "run_times": {"this_calculation": ["VASP, PBE single point, 4 runs (6 atoms): from 15 s (6×6×6 k-mesh, light settings) to 30 s (6×6×6 k-mesh, spin-polarised, light settings) on 16 vCPUs (AMD EPYC), summing to 84 s.", "The learned potential PET-OMat, finite-difference Hessian to precondition DFT's relaxation (6 atoms): 11 s on 4 vCPUs (AMD EPYC).", "VASP, PBE relaxation (6 atoms, 6×6×6 k-mesh, 2 steps): 32 s on 16 vCPUs (AMD EPYC).", "VASP, PBE single point with band energies (6 atoms, 432 k-points, bands at 45 k-points): 45 s on 16 vCPUs (AMD EPYC).", "Together these used 44 vCPU-minutes."]}}